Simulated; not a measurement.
{"formula": "C11H16O5", "space_group": "P-1", "property": "orbital make-up of the electronic states", "method": {"name": "r²SCAN+rVV10, with Löwdin's projections of the states", "program": "our DFT code", "known_error": "In our tests on 61 crystals, our DFT code and VASP agreed within 0.05 eV on a centre and 1 point on a share nine times in ten, but another choice of orbitals often changes a share by 10 to 60% of itself, and typically moves a centre by 0.1 eV, or by 0.3 for an early metal's d and 0.7 for a metal's p."}, "notes": ["Our DFT code projects the states on free atoms' orbitals, made orthogonal by Löwdin's method, and our own script averages over energy, so counts and shares are approximate.", "A shell's centre is the mean energy of the middle 80% of its filled states, over all its element's atoms, and its marks are the means around their 10% and 90% points. Its count includes its share of the bonds, so a formally empty shell has one too.", "What a shell has below the lowest energy that is counted, as in the 2s bands of N, O and F, is left out, so its count can be short.", "Energies are from the valence-band top, and states are counted down to −12 eV. A shell may have gaps between its marks, so its centre is a mean and needn't be a level. Weight in a distant band can pull a mark far out, and the centre too.", "The shares of the highest filled and the lowest empty state are means over any states that are degenerate with them. Those within 0.3 eV can differ, since a flatter band nearby can outweigh that state.", "The rest of the states lies in shells that aren't named, such as most elements' outer s, or in no orbital, as between the atoms.", "The remaining notes are on the crystal's structure and ground state.", "In a crystal of molecules, the gap in r²SCAN+rVV10 was typically 35 to 45% narrower than by G₀W₀ in our tests."], "values": {"filled_shells": {"C 2p": {"electrons_per_atom": 2.7, "centre_eV": -5.0, "lower_mark_eV": -8.8, "upper_mark_eV": -2.3}, "H 1s": {"electrons_per_atom": 0.7, "centre_eV": -4.83, "lower_mark_eV": -9.1, "upper_mark_eV": -2.4}, "O 2p": {"electrons_per_atom": 4.4, "centre_eV": -3.65, "lower_mark_eV": -7.8, "upper_mark_eV": -0.6}}, "shares_within_0.3_eV_of_the_valence_band_top_percent": {"O 2p": 63, "C 2p": 28, "H 1s": 5, "the rest": 4}, "shares_within_0.3_eV_of_the_conduction_band_bottom_percent": {"C 2p": 58, "O 2p": 29, "H 1s": 6, "the rest": 7}, "shares_of_the_highest_filled_state_percent": {"O 2p": 62, "C 2p": 29, "H 1s": 5, "the rest": 4}, "shares_of_the_lowest_empty_state_percent": {"C 2p": 58, "O 2p": 28, "H 1s": 6, "the rest": 8}}, "structure": {"cell": {"a": 7.787, "b": 8.056, "c": 9.343, "alpha": 109.18, "beta": 107.93, "gamma": 93.87}, "sites": [["C", "2i", 0.0123, 0.1176, 0.2123], ["C", "2i", 0.0448, 0.7155, 0.8208], ["C", "2i", 0.0714, 0.1798, 0.3937], ["C", "2i", 0.1232, 0.4372, 0.2581], ["C", "2i", 0.2278, 0.4682, 0.4361], ["C", "2i", 0.2479, 0.4206, 0.1592], ["C", "2i", 0.259, 0.2962, 0.4723], ["C", "2i", 0.2582, 0.3493, 0.8972], ["C", "2i", 0.2742, 0.8963, 0.3126], ["C", "2i", 0.3198, 0.0565, 0.2698], ["C", "2i", 0.4649, 0.035, 0.1921], ["H", "2i", 0.0721, 0.5604, 0.2567], ["H", "2i", 0.1018, 0.7493, 0.951], ["H", "2i", 0.1017, 0.9967, 0.8492], ["H", "2i", 0.1523, 0.6769, 0.7705], ["H", "2i", 0.1481, 0.5364, 0.5077], ["H", "2i", 0.1618, 0.283, 0.7738], ["H", "2i", 0.1808, 0.9158, 0.3806], ["H", "2i", 0.2094, 0.7796, 0.2012], ["H", "2i", 0.311, 0.3309, 0.6029], ["H", "2i", 0.3248, 0.4817, 0.9152], ["H", "2i", 0.3606, 0.5564, 0.4811], ["H", "2i", 0.3636, 0.2704, 0.9237], ["H", "2i", 0.3991, 0.8681, 0.386], ["H", "2i", 0.4196, 0.9139, 0.0834], ["H", "2i", 0.4066, 0.9732, 0.7229], ["H", "2i", 0.488, 0.1512, 0.1603], ["O", "2i", 0.0331, 0.8316, 0.5351], ["O", "2i", 0.1509, 0.362, 0.9997], ["O", "2i", 0.162, 0.0808, 0.1563], ["O", "2i", 0.3915, 0.2162, 0.4096], ["O", "2i", 0.4135, 0.4659, 0.2136]], "relaxed_in": "r²SCAN+rVV10", "starting_structure": "a measured one from the Crystallography Open Database"}, "ground_state": {"method": "r²SCAN+rVV10", "program": "our DFT code", "energy_above_hull_meV_per_atom": 198, "magnetic_order": "none"}, "notes_on_the_results": {"notes": ["The remaining notes are on the crystal's structure and ground state.", "Its volume ends 5% smaller than in the measured structure from which it began. The calculation leaves out thermal and zero-point expansion."]}, "run_times": {"this_property": ["Our DFT code, r²SCAN+rVV10 single point with density of states (64 atoms, 48 k-points, 448-point k-mesh for the density of states): 75 s on 16 vCPUs (AMD EPYC)."]}}